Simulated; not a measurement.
{"formula": "CaRhO3", "space_group": "Cmcm", "property": "magnetic ordering temperature, exchange couplings and magnons", "method": {"name": "r²SCAN linear response, with a classical Monte Carlo", "program": "The DFT code and UppASD 6.0.2"}, "notes": ["These values belong to the calculated collinear order, which may well not be the real one, and another order would have others.", "The spins are turned slightly, with all the electrons free to relax, and the energy is mapped on E = −Σ J e·e over pairs of unit vectors, so a positive J favours parallel spins.", "The Curie–Weiss temperature is much rougher than an ordering temperature, and can have the wrong sign where couplings compete.", "A coupling's neighbours are the number of such pairs that an atom of its first site has, on average.", "An element's sites are numbered as they come in the structure.", "The remaining notes are on the crystal's structure and ground state.", "Without a U, r²SCAN can turn an insulating oxide or halide with moments into a metal.", "r²SCAN can give a metal moments that are too large, or that the real one lacks, and can choose the wrong order."], "caution": "Some of these results are doubtful; see the notes after them.", "structure": {"cell": {"a": 3.107, "b": 9.797, "c": 7.284}, "sites": [["Ca", "4c", 0, 0.2502, 0.25], ["Rh", "4a", 0, 0, 0], ["O", "4c", 0, 0.9245, 0.25], ["O", "8f", 0, 0.3731, 0.552]], "relaxed_in": "r²SCAN", "starting_structure": "a calculated one from the Materials Project"}, "values": {"curie_temperature_K": 173, "mean_field_temperature_K": 315, "curie_weiss_temperature_K": 315, "model_keeps_the_order": true, "magnon_bandwidth_meV": 317, "spin_wave_stiffness_meV_Å2": 195, "exchange_stiffness_pJ_per_m": 1.4, "mean_spins_with_what_they_induce_μB": {"Rh": 1.0}, "chief_couplings": [{"pair": "Rh–Rh", "distance_Å": 3.11, "neighbours": 2, "J_meV": 21.6}, {"pair": "Rh–Rh", "distance_Å": 3.64, "neighbours": 2, "J_meV": 17.6}, {"pair": "Rh–Rh", "distance_Å": 4.79, "neighbours": 4, "J_meV": 1.0}, {"pair": "Rh–Rh", "distance_Å": 5.14, "neighbours": 4, "J_meV": 0.15}, {"pair": "Rh–Rh", "distance_Å": 6.21, "neighbours": 2, "J_meV": 1.0}, {"pair": "Rh–Rh", "distance_Å": 7.28, "neighbours": 2, "J_meV": -2.5}, {"pair": "Rh–Rh", "distance_Å": 7.92, "neighbours": 4, "J_meV": 0.43}]}, "measured": ["The measured magnetic order is antiferromagnetic, with weak ferromagnetism, at low temperature (quoted by Garcia-Castro et al., arXiv:1407.3205, 2014).", "The measured Néel temperature is 90 K (quoted by Bremholm et al., arXiv:1011.5125, 2010).", "A real order can be non-collinear, or repeat over a longer distance than any of the few arrangements that are calculated."], "ground_state": {"method": "r²SCAN", "program": "dft", "energy_above_hull_meV_per_atom": 0, "magnetic_order": "ferromagnetic", "kind_of_order_is_decided_in_this_method": false}, "notes_on_the_results": {"notes": ["An oxide or a halide without a gap is often a false metal, whose couplings can be far from the real crystal's.", "In this calculation it is a metal. The moments on O1 (0.18 μB) and O2 (0.11 μB) count as induced, and not as spins. Induced moments are by Hirshfeld's partitioning.", "All of one atom's couplings add up to: Rh +81.5 meV. The model fades them out between 12 and 24 Å, and each sum is of the faded ones, though the chief couplings are given whole.", "In the model this order is stable against every small turn, so no spiral, canting or other order lies lower.", "Moments this small change their size as they turn, which the model leaves out, so the temperatures may be wrong by a factor of two or more.", "The magnons are from linear spin-wave theory without anisotropy. Their stiffness is the geometric mean of three principal values that run from 44 to 540 meV Å². The higher magnons would be broadened by the electrons' spin flips. The model holds these small moments at a fixed size, so its magnons may be far off.", "The response is on a k-mesh of 864 points, with a smearing of 0.1 eV.", "A metal's distant couplings converge slowly. In our test on 142 metals of up to 16 atoms, by the force theorem, a k-mesh 1.5 times as fine, with the couplings faded out by 36 Å, changed the mean-field temperature by a median 1%. It changed those stiffnesses and magnon speeds that we would give as values by a median 3%, and one in ten by over 14%, and it reversed the order's stability against small turns in 9 of the metals.", "The remaining notes are on the crystal's structure and ground state.", "The magnetic order is undecided, since the lowest states are too close to rank with confidence.", "The ground state leaves out spin–orbit coupling, which is strong on Rh, and can change or remove the moments, and with them the order and any gap."]}, "run_times": {"this_property": ["r²SCAN single point (10 atoms, 144 k-points, spin-polarised, light settings): 13 s on 4 vCPUs (AMD EPYC).", "r²SCAN single point with exchange couplings (10 atoms, 864 k-points, spin-polarised): 4.8 min on 8 vCPUs (Intel Xeon).", "UppASD, classical Heisenberg Monte Carlo temperature scan with the model's ground state and spin waves (2 spins and 1,046 couplings per cell, supercells of some thousands of spins): 8.5 min on 2 vCPUs (Intel Xeon).", "Together these used 56 vCPU-minutes."]}}